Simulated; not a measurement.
{"material": "amorphous Sb₁₈Te₅₂Se₃₀", "nominal_atomic_percent": {"Sb": 18.0, "Se": 30.0, "Te": 52.0}, "how_its_cells_were_made": "A learned potential (a NEP) cooled 6 melts of about 100 atoms (starting temperature 1200 K) at 0.7 K/ps, under 0.3 GPa, and another, PET-MAD, annealed them. VASP, in r²SCAN+rVV10 without spin, then relaxed each glass's atoms and volume at 0 K. The melts were cooled under a load, which was chosen to bring six trial glasses near their measured densities. So fast a quench leaves more disorder than a real glass has, and the composition may really crystallise or unmix.", "cells": 6, "density": {"method": "The volume that VASP's r²SCAN+rVV10 gave after the learned potential's quench.", "known_error": "It was about 4% under the measured density in 32 chalcogenide glasses and films.", "g_per_cm3": 5.49}, "thermal_conductivity": {"method": "Calculated by the harmonic theory of Allen and Feldman, in r²SCAN+rVV10 without spin, by our plane-wave PAW DFT code. That relaxed each cell's atoms again at its volume, to 0.003 eV/Å, and found its force constants by perturbation theory, at 300 eV and Γ. They were interpolated to 4×4×4 wavevectors, with the long-ranged forces of the Born charges. Those forces are left out in cells 1, 2, 3, 4 and 5, where the filled and empty levels at that k-point, which may be a defect's, lie within 0.5 eV, and the levels there are smeared by 0.05 eV. A mode's diffusivity sums its couplings to the others by the heat flux, and we gave that sum's delta function a Gaussian's standard deviation of 0.28 meV, which is four spacings of the lower half of the modes. The modes have Bose–Einstein statistics, and the structure is frozen at every temperature. Anharmonicity, the long free paths of sound waves, any electrons' heat and a film's interfaces are left out.", "known_error": "It usually reads low, and it failed its check on changes. For about 35 chalcogenide glasses and films at room temperature, it gave a median of about 0.75 of the measured value, and 0.6 to 1.15 for eight in ten. Most bulk selenides read about 0.7, as did Ge₂Sb₂Te₅, the best-measured film, while one laboratory's films and two Te-rich glasses mostly read high. It followed the changes among bulk Ge–Ga–Se glasses, but among like tellurides it did worse than assuming none. Other temperatures are unchecked, and many such glasses soften or crystallise below 600 K.", "numerical_tests": "In tests on about ten chalcogenide cells, another k-point moved the value at 300 K by up to 4%, and the recommended 500 eV by about 1% at most. Leaving out the Born charges' forces lowered it by 2 to 6%. VASP's force constants, with our own sum, gave 7% more in one cell. Twice the atoms moved GeSe₂'s by −1 ± 3%.", "cautions": ["Some of these results are doubtful; see the notes after them."], "at_300_k_w_per_m_k": 0.153, "its_standard_error_over_the_cells": 0.003, "by_cell_at_300_k_w_per_m_k": {"1": 0.153, "2": 0.149, "3": 0.165, "4": 0.146, "5": 0.15, "6": 0.159}, "thermal_diffusivity_at_300_k_mm2_per_s": 0.129, "by_temperature_w_per_m_k": {"100 K": 0.144, "150 K": 0.15, "200 K": 0.152, "250 K": 0.153, "300 K": 0.153, "400 K": 0.154, "500 K": 0.154, "600 K": 0.154}, "notes_on_the_results": {"cautions": ["In cells 1, 4, 5 and 6, some interpolated modes away from Γ are imaginary, and are left out."]}}, "minimum_thermal_conductivity": {"method": "Cahill and Pohl's formula, for comparison, with the speeds of sound from Voigt's averages of VASP's r²SCAN+rVV10 elastic constants. For those a learned potential proposed how the ions follow a strain.", "known_error": "It reads high. For about 35 chalcogenides, the value at 300 K was a median 1.3 times the measured one, and 1.1 to 2.1 for eight in ten. Such cells' Young's moduli average about 14% under the measured ones, so the speeds are probably a little low.", "longitudinal_and_transverse_speeds_km_per_s": [2.2, 1.16], "at_300_k_w_per_m_k": 0.24, "at_high_temperature_w_per_m_k": 0.24}, "thermodynamics": {"method": "Our harmonic sums over the same r²SCAN+rVV10 modes of our DFT code, at constant volume.", "known_error": "They weren't checked against measurements. They leave out anharmonicity, expansion, the glass transition and the configurational entropy.", "heat_capacity_j_per_g_k": {"100 K": 0.183, "150 K": 0.203, "200 K": 0.211, "250 K": 0.215, "300 K": 0.217, "400 K": 0.219, "500 K": 0.221, "600 K": 0.221}, "vibrational_entropy_at_300_k_j_per_k_and_mole_of_atoms": 49.3, "zero_point_energy_mev_per_atom": 18.4}, "vibrations": {"method": "Our sums over the same harmonic r²SCAN+rVV10 modes and Allen–Feldman diffusivities of our DFT code, with the cells pooled. A participation ratio is 1 where all atoms share a mode's energy equally.", "known_error": "They weren't checked against measurements. In four cells of various glasses, VASP's wavenumbers agreed within about 5 cm⁻¹ (root mean square). So small a cell describes the lowest band poorly, and overstates a localised mode's participation ratio.", "columns": ["per cent of the modes", "their mean diffusivity in mm²/s", "per cent of the conductivity at 300 K", "their mean participation ratio at Γ", "per cent of the infrared intensity at Γ, by the Born charges of cell 6"], "by_wavenumber_per_cm": {"0 to 20": [4.1, 0.472, 15.5, 0.4, 0.9], "20 to 40": [12.9, 0.266, 27.3, 0.49, 4.9], "40 to 60": [15.6, 0.187, 23.1, 0.49, 7.2], "60 to 80": [14.8, 0.131, 15.3, 0.43, 13.0], "80 to 100": [11.0, 0.088, 7.6, 0.33, 8.3], "100 to 120": [7.2, 0.057, 3.2, 0.21, 13.8], "120 to 140": [6.5, 0.045, 2.3, 0.17, 11.1], "140 to 160": [7.9, 0.042, 2.6, 0.18, 9.3], "160 to 180": [7.7, 0.031, 1.8, 0.15, 15.7], "180 to 200": [5.3, 0.021, 0.8, 0.11, 8.3], "200 to 220": [5.5, 0.012, 0.5, 0.08, 6.0], "220 to 240": [1.3, 0.004, 0.0, 0.04, 1.4], "240 to 260": [0.1, 0.0, 0.0, 0.02, 0.0]}}, "run_times": ["r²SCAN+rVV10 relaxation, perturbation theory and Allen–Feldman sums in our DFT code, 5 runs (100 atoms): 2,988 to 3,268 s each on 16 vCPUs (AMD EPYC).", "r²SCAN+rVV10 relaxation, perturbation theory with a field and Allen–Feldman sums in our DFT code (100 atoms): 3,475 s on 16 vCPUs (AMD EPYC)."]}